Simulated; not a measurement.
{"material": "Si₀.₉₃₇₅Sn₀.₀₆₂₅/Si₀.₇₁₈₇₅Ge₀.₂₈₁₂₅ on Si₀.₇₁₈₇₅Ge₀.₂₈₁₂₅(001)", "family": "junctions of silicon, germanium and tin", "design": {"substrate": "Si0.71875Ge0.28125", "face": "001", "first": "Si0.9375Sn0.0625", "second": "Si0.71875Ge0.28125"}, "junction": "Si₀.₉₃₇₅Sn₀.₀₆₂₅/Si₀.₇₁₈₇₅Ge₀.₂₈₁₂₅ on Si₀.₇₁₈₇₅Ge₀.₂₈₁₂₅(001)", "substrate": "Si0.71875Ge0.28125", "face": "001", "method": "VASP. Each layer is strained to the substrate's lattice and relaxed in r²SCAN+rVV10. Its band edges are HSE06's, plus the shift that spin–orbit coupling gives the valence edge in r²SCAN. A superlattice of the two, relaxed in r²SCAN, lines them up. An alloy's conduction edge is the centre of its lowest unfolded valley. Its valence edge comes from the centre of its cell's three top levels, split again by the standard three-band formula, with its parents' calculated splitting under this strain and the cell's own strength of spin–orbit coupling.", "check_against_measurements": {"summary": "Against 19 measured junctions on (001), the barrier for holes missed by 0.10 eV on average, which passed narrowly. Most were measured by only one laboratory each, 17 have pure silicon as one side, and only three differ in tin, by up to 10%. The four barriers for electrons all join silicon to alloys with at most 35% germanium, so those in germanium-rich or tin alloys are unchecked, as are junctions of germanium with its tin alloys, the (110) face and the gaps.", "properties": {"barrier for holes": {"bar": "met", "least_change_taken_as_resolved": "0.2 eV"}, "barrier for electrons": {"bar": "missed, with only four measured junctions against the six needed, though those were 0.05 eV off on average", "least_change_taken_as_resolved": "0.2 eV"}}}, "limits": "The atoms are at rest and the interfaces abrupt. Each layer is taken as coherent and uniform, whether or not it could be grown so. This method's gaps are mostly too small, by up to about 0.3 eV in cubic III–V compounds, 0.5 in cubic II–VI ones and 0.9 in ZnO, so it can close a narrow gap that is really open. Against the centre of the top levels in cells of 256 atoms, in r²SCAN without spin–orbit coupling, an alloy's valence edge was mostly within 0.04 eV, but up to 0.12 too low in alloys of very unlike anions, whose highest, partly localised level lay up to 0.18 above it. The small cell also mixes the valleys, so the conduction edge can lie 0.3 eV above the cell's lowest level, and is then uncertain by about 0.1.", "definition": "A barrier is the step in energy that a carrier meets in passing from the first layer into the second, as the mean of the superlattice's two interfaces. For electrons it is the second layer's conduction edge less the first's, and for holes the first layer's valence edge less the second's.", "barriers_eV": {"HSE06": {"electrons": 0.091, "holes": -0.045}, "HSE06 with spin–orbit coupling": {"electrons": 0.091, "holes": -0.043}}, "alignment_as_calculated": "of type II, with electrons in the first layer and holes in the second, whose edges lie 0.92 eV apart, though its smaller barrier is near enough to zero for the method's error to change the type", "first_layer": {"material": "Si0.9375Sn0.0625", "cell": "one special quasirandom structure of 32 atoms", "unstrained_a_by_Vegards_law_A": 5.5, "mean_strain_in_plane_percent": -0.13, "strain_along_growth_axis_percent": 0.04, "mean_tensile_stress_in_plane_GPa": -0.2, "mean_bond_lengths_A": {"Si–Si": 2.361, "Si–Sn": 2.523}, "band_gap_eV": {"HSE06": 1.006, "HSE06 with spin–orbit coupling": 0.963}, "HSE06_valleys_above_conduction_edge_eV": {"Δ": [0.02, 0.02, 0.0], "X": [0.16, 0.12, 0.09], "L": [0.94, 0.96, 0.96, 0.94], "Γ": [2.0]}, "splitting_of_top_two_valence_bands_from_its_parents_under_this_strain_eV": 0.011, "small_cells_own_highest_level_above_the_valence_edge_eV": 0.035, "structure_before_relaxing": {"cell_A": [[7.768, 0.0, 0.0], [0.0, 7.768, 0.0], [0.0, 0.0, 11.013]], "symbols": ["Si", "Si", "Si", "Si", "Si", "Si", "Si", "Si", "Si", "Si", "Si", "Si", "Si", "Si", "Si", "Si", "Si", "Si", "Si", "Si", "Si", "Sn", "Si", "Si", "Si", "Si", "Si", "Si", "Si", "Si", "Si", "Sn"], "positions_A": [[0.0, 0.0, 0.688], [1.942, 0.0, 2.065], [1.942, 1.942, 3.442], [0.0, 1.942, 4.818], [0.0, 0.0, 6.195], [1.942, 0.0, 7.572], [1.942, 1.942, 8.948], [0.0, 1.942, 10.325], [0.0, 3.884, 0.688], [1.942, 3.884, 2.065], [1.942, 5.826, 3.442], [0.0, 5.826, 4.818], [0.0, 3.884, 6.195], [1.942, 3.884, 7.572], [1.942, 5.826, 8.948], [0.0, 5.826, 10.325], [3.884, 0.0, 0.688], [5.826, 0.0, 2.065], [5.826, 1.942, 3.442], [3.884, 1.942, 4.818], [3.884, 0.0, 6.195], [5.826, 0.0, 7.572], [5.826, 1.942, 8.948], [3.884, 1.942, 10.325], [3.884, 3.884, 0.688], [5.826, 3.884, 2.065], [5.826, 5.826, 3.442], [3.884, 5.826, 4.818], [3.884, 3.884, 6.195], [5.826, 3.884, 7.572], [5.826, 5.826, 8.948], [3.884, 5.826, 10.325]]}, "structure_after_relaxing": {"cell_A": [[7.768, 0.0, 0.0], [0.0, 7.768, 0.0], [0.0, 0.0, 11.005]], "symbols": ["Si", "Si", "Si", "Si", "Si", "Si", "Si", "Si", "Si", "Si", "Si", "Si", "Si", "Si", "Si", "Si", "Si", "Si", "Si", "Si", "Si", "Sn", "Si", "Si", "Si", "Si", "Si", "Si", "Si", "Si", "Si", "Sn"], "positions_A": [[0.001, 0.003, 0.686], [1.925, 0.02, 2.089], [1.923, 1.961, 3.439], [0.017, 1.959, 4.785], [0.11, 0.015, 6.063], [1.918, 0.022, 7.529], [1.937, 1.947, 8.941], [0.017, 1.962, 10.346], [0.024, 3.882, 0.714], [1.926, 3.867, 2.093], [1.942, 5.808, 3.413], [0.017, 5.805, 4.784], [0.002, 3.86, 6.164], [1.922, 3.867, 7.537], [1.828, 5.828, 8.834], [0.029, 5.806, 10.34], [3.885, 0.116, 0.785], [5.845, 0.02, 2.09], [5.844, 1.942, 3.465], [3.864, 1.959, 4.789], [3.768, -0.001, 6.093], [5.84, 0.02, 7.543], [5.824, 2.056, 9.048], [3.862, 1.966, 10.353], [3.869, 3.774, 0.815], [5.847, 3.867, 2.094], [5.825, 5.828, 3.439], [3.864, 5.807, 4.788], [3.882, 3.883, 6.192], [5.846, 3.856, 7.543], [5.95, 5.703, 8.941], [3.864, 5.812, 10.34]]}}, "second_layer": {"material": "Si0.71875Ge0.28125", "cell": "one special quasirandom structure of 32 atoms", "unstrained_a_by_Vegards_law_A": 5.493, "mean_strain_in_plane_percent": 0.0, "strain_along_growth_axis_percent": -0.22, "mean_tensile_stress_in_plane_GPa": 0.2, "mean_bond_lengths_A": {"Ge–Ge": 2.423, "Si–Ge": 2.395, "Si–Si": 2.356}, "band_gap_eV": {"HSE06": 1.052, "HSE06 with spin–orbit coupling": 1.011}, "HSE06_valleys_above_conduction_edge_eV": {"Δ": [0.04, 0.04, 0.0], "X": [0.15, 0.14, 0.09], "L": [0.75, 0.75, 0.74, 0.76], "Γ": [2.06]}, "splitting_of_top_two_valence_bands_from_its_parents_under_this_strain_eV": 0.0, "small_cells_own_highest_level_above_the_valence_edge_eV": 0.002, "structure_before_relaxing": {"cell_A": [[7.768, 0.0, 0.0], [0.0, 7.768, 0.0], [0.0, 0.0, 10.986]], "symbols": ["Si", "Si", "Si", "Si", "Ge", "Si", "Si", "Ge", "Si", "Si", "Si", "Si", "Si", "Ge", "Si", "Si", "Ge", "Si", "Si", "Si", "Ge", "Ge", "Ge", "Si", "Si", "Si", "Ge", "Si", "Si", "Si", "Ge", "Si"], "positions_A": [[0.0, 0.0, 0.687], [1.942, 0.0, 2.06], [1.942, 1.942, 3.433], [0.0, 1.942, 4.806], [0.0, 0.0, 6.18], [1.942, 0.0, 7.553], [1.942, 1.942, 8.926], [0.0, 1.942, 10.299], [0.0, 3.884, 0.687], [1.942, 3.884, 2.06], [1.942, 5.826, 3.433], [0.0, 5.826, 4.806], [0.0, 3.884, 6.18], [1.942, 3.884, 7.553], [1.942, 5.826, 8.926], [0.0, 5.826, 10.299], [3.884, 0.0, 0.687], [5.826, 0.0, 2.06], [5.826, 1.942, 3.433], [3.884, 1.942, 4.806], [3.884, 0.0, 6.18], [5.826, 0.0, 7.553], [5.826, 1.942, 8.926], [3.884, 1.942, 10.299], [3.884, 3.884, 0.687], [5.826, 3.884, 2.06], [5.826, 5.826, 3.433], [3.884, 5.826, 4.806], [3.884, 3.884, 6.18], [5.826, 3.884, 7.553], [5.826, 5.826, 8.926], [3.884, 5.826, 10.299]]}, "structure_after_relaxing": {"cell_A": [[7.768, 0.0, 0.0], [0.0, 7.768, 0.0], [0.0, 0.0, 10.962]], "symbols": ["Si", "Si", "Si", "Si", "Ge", "Si", "Si", "Ge", "Si", "Si", "Si", "Si", "Si", "Ge", "Si", "Si", "Ge", "Si", "Si", "Si", "Ge", "Ge", "Ge", "Si", "Si", "Si", "Ge", "Si", "Si", "Si", "Ge", "Si"], "positions_A": [[0.006, -0.021, 0.718], [1.921, -0.003, 2.092], [1.938, 1.957, 3.415], [0.004, 1.971, 4.765], [0.039, 0.004, 6.141], [1.947, -0.0, 7.579], [1.963, 1.93, 8.911], [0.03, 1.945, 10.308], [0.014, 3.904, 0.715], [1.944, 3.887, 2.06], [1.942, 5.811, 3.421], [0.027, 5.798, 4.786], [-0.012, 3.881, 6.14], [1.943, 3.884, 7.53], [1.94, 5.838, 8.934], [0.025, 5.822, 10.314], [3.877, 0.003, 0.696], [5.846, 0.02, 2.061], [5.83, 1.949, 3.413], [3.88, 1.966, 4.759], [3.846, -0.0, 6.134], [5.823, -0.005, 7.53], [5.804, 1.98, 8.91], [3.855, 1.97, 10.287], [3.869, 3.882, 0.694], [5.823, 3.864, 2.029], [5.826, 5.82, 3.42], [3.857, 5.802, 4.78], [3.897, 3.884, 6.134], [5.827, 3.889, 7.483], [5.83, 5.788, 8.933], [3.86, 5.799, 10.293]]}}, "superlattice_before_relaxing": {"cell_A": [[7.768, 0.0, 0.0], [0.0, 7.768, 0.0], [0.0, 0.0, 32.95]], "symbols": ["Si", "Si", "Si", "Si", "Si", "Si", "Si", "Si", "Si", "Si", "Si", "Si", "Si", "Si", "Si", "Si", "Si", "Si", "Si", "Si", "Si", "Sn", "Si", "Si", "Si", "Si", "Si", "Si", "Si", "Si", "Si", "Sn", "Si", "Si", "Si", "Si", "Si", "Si", "Si", "Si", "Si", "Si", "Si", "Si", "Si", "Si", "Si", "Si", "Si", "Si", "Si", "Si", "Ge", "Si", "Si", "Ge", "Si", "Si", "Si", "Si", "Si", "Ge", "Si", "Si", "Ge", "Si", "Si", "Si", "Ge", "Ge", "Ge", "Si", "Si", "Si", "Ge", "Si", "Si", "Si", "Ge", "Si", "Si", "Si", "Si", "Si", "Si", "Si", "Si", "Si", "Ge", "Si", "Si", "Si", "Si", "Si", "Ge", "Si"], "positions_A": [[0.001, 0.003, 0.686], [1.925, 0.02, 2.089], [1.923, 1.961, 3.439], [0.017, 1.959, 4.785], [0.11, 0.015, 6.063], [1.918, 0.022, 7.529], [1.937, 1.947, 8.941], [0.017, 1.962, 10.346], [0.024, 3.882, 0.714], [1.926, 3.867, 2.093], [1.942, 5.808, 3.413], [0.017, 5.805, 4.784], [0.002, 3.86, 6.164], [1.922, 3.867, 7.537], [1.828, 5.828, 8.834], [0.029, 5.806, 10.34], [3.885, 0.116, 0.785], [5.845, 0.02, 2.09], [5.844, 1.942, 3.465], [3.864, 1.959, 4.789], [3.768, 7.767, 6.093], [5.84, 0.02, 7.543], [5.824, 2.056, 9.048], [3.862, 1.966, 10.353], [3.869, 3.774, 0.815], [5.847, 3.867, 2.094], [5.825, 5.828, 3.439], [3.864, 5.807, 4.788], [3.882, 3.883, 6.192], [5.846, 3.856, 7.543], [5.95, 5.703, 8.941], [3.864, 5.812, 10.34], [0.001, 0.003, 11.691], [1.925, 0.02, 13.094], [1.923, 1.961, 14.444], [0.017, 1.959, 15.79], [0.024, 3.882, 11.719], [1.926, 3.867, 13.097], [1.942, 5.808, 14.418], [0.017, 5.805, 15.789], [3.885, 0.116, 11.79], [5.845, 0.02, 13.095], [5.844, 1.942, 14.469], [3.864, 1.959, 15.794], [3.869, 3.774, 11.82], [5.847, 3.867, 13.098], [5.825, 5.828, 14.444], [3.864, 5.807, 15.792], [0.006, 7.748, 17.225], [1.921, 7.765, 18.599], [1.938, 1.957, 19.922], [0.004, 1.971, 21.272], [0.039, 0.004, 22.648], [1.947, 7.768, 24.086], [1.963, 1.93, 25.418], [0.03, 1.945, 26.815], [0.014, 3.904, 17.222], [1.944, 3.887, 18.567], [1.942, 5.811, 19.928], [0.027, 5.798, 21.293], [7.756, 3.881, 22.647], [1.943, 3.884, 24.037], [1.94, 5.838, 25.441], [0.025, 5.822, 26.821], [3.877, 0.003, 17.203], [5.846, 0.02, 18.568], [5.83, 1.949, 19.92], [3.88, 1.966, 21.266], [3.846, 7.768, 22.642], [5.823, 7.764, 24.037], [5.804, 1.98, 25.417], [3.855, 1.97, 26.794], [3.869, 3.882, 17.202], [5.823, 3.864, 18.536], [5.826, 5.82, 19.927], [3.857, 5.802, 21.287], [3.897, 3.884, 22.641], [5.827, 3.889, 23.99], [5.83, 5.788, 25.44], [3.86, 5.799, 26.8], [0.006, 7.748, 28.186], [1.921, 7.765, 29.561], [1.938, 1.957, 30.884], [0.004, 1.971, 32.234], [0.014, 3.904, 28.184], [1.944, 3.887, 29.529], [1.942, 5.811, 30.89], [0.027, 5.798, 32.255], [3.877, 0.003, 28.165], [5.846, 0.02, 29.529], [5.83, 1.949, 30.882], [3.88, 1.966, 32.228], [3.869, 3.882, 28.163], [5.823, 3.864, 29.498], [5.826, 5.82, 30.889], [3.857, 5.802, 32.248]]}, "superlattice_after_relaxing": {"cell_A": [[7.768, 0.0, 0.0], [0.0, 7.768, 0.0], [0.0, 0.0, 32.95]], "symbols": ["Si", "Si", "Si", "Si", "Si", "Si", "Si", "Si", "Si", "Si", "Si", "Si", "Si", "Si", "Si", "Si", "Si", "Si", "Si", "Si", "Si", "Sn", "Si", "Si", "Si", "Si", "Si", "Si", "Si", "Si", "Si", "Sn", "Si", "Si", "Si", "Si", "Si", "Si", "Si", "Si", "Si", "Si", "Si", "Si", "Si", "Si", "Si", "Si", "Si", "Si", "Si", "Si", "Ge", "Si", "Si", "Ge", "Si", "Si", "Si", "Si", "Si", "Ge", "Si", "Si", "Ge", "Si", "Si", "Si", "Ge", "Ge", "Ge", "Si", "Si", "Si", "Ge", "Si", "Si", "Si", "Ge", "Si", "Si", "Si", "Si", "Si", "Si", "Si", "Si", "Si", "Ge", "Si", "Si", "Si", "Si", "Si", "Ge", "Si"], "positions_A": [[-0.002, 0.002, 0.713], [1.946, 0.001, 2.066], [1.954, 1.972, 3.379], [0.019, 1.964, 4.716], [0.11, 0.028, 6.028], [1.913, 0.027, 7.512], [1.937, 1.948, 8.934], [0.022, 1.964, 10.344], [-0.011, 3.88, 0.7], [1.948, 3.881, 2.013], [1.943, 5.794, 3.39], [0.02, 5.8, 4.769], [0.002, 3.849, 6.137], [1.918, 3.862, 7.523], [1.826, 5.829, 8.82], [0.033, 5.804, 10.334], [3.884, 0.001, 0.706], [5.82, -0.005, 2.07], [5.811, 1.942, 3.418], [3.861, 1.962, 4.776], [3.764, 7.767, 6.078], [5.843, 0.024, 7.529], [5.823, 2.058, 9.048], [3.857, 1.972, 10.358], [3.893, 3.881, 0.682], [5.818, 3.887, 2.065], [5.821, 5.824, 3.437], [3.859, 5.802, 4.778], [3.881, 3.881, 6.184], [5.85, 3.851, 7.531], [5.951, 5.7, 8.934], [3.86, 5.808, 10.341], [0.004, 0.003, 11.685], [1.921, 0.022, 13.096], [1.908, 1.933, 14.49], [0.0, 1.935, 15.863], [0.036, 3.882, 11.724], [1.914, 3.865, 13.151], [1.937, 5.838, 14.454], [-0.005, 5.836, 15.816], [3.885, 0.12, 11.791], [5.851, 0.024, 13.09], [5.864, 1.943, 14.474], [3.886, 1.959, 15.785], [3.856, 3.774, 11.844], [5.858, 3.864, 13.095], [5.833, 5.829, 14.43], [3.892, 5.811, 15.788], [0.0, 7.762, 17.203], [1.923, 7.766, 18.573], [1.941, 1.963, 19.896], [0.009, 1.974, 21.26], [0.043, 0.005, 22.645], [1.947, 7.768, 24.095], [1.964, 1.931, 25.434], [0.033, 1.949, 26.841], [-0.001, 3.892, 17.177], [1.947, 3.888, 18.518], [1.942, 5.807, 19.901], [0.033, 5.796, 21.283], [7.759, 3.881, 22.645], [1.943, 3.884, 24.046], [1.94, 5.837, 25.456], [0.027, 5.818, 26.845], [3.886, 0.004, 17.18], [5.847, 0.021, 18.56], [5.83, 1.952, 19.911], [3.877, 1.97, 21.257], [3.843, 7.768, 22.638], [5.823, 7.764, 24.044], [5.804, 1.984, 25.433], [3.853, 1.974, 26.818], [3.887, 3.882, 17.155], [5.824, 3.865, 18.519], [5.827, 5.818, 19.918], [3.853, 5.799, 21.276], [3.895, 3.885, 22.64], [5.827, 3.89, 23.993], [5.83, 5.785, 25.456], [3.858, 5.795, 26.824], [0.008, 7.746, 28.21], [1.92, 7.764, 29.592], [1.936, 1.94, 30.941], [-0.009, 1.941, 32.293], [0.019, 3.905, 28.225], [1.944, 3.887, 29.593], [1.94, 5.827, 30.949], [0.015, 5.826, 32.314], [3.876, 0.003, 28.188], [5.847, 0.02, 29.553], [5.831, 1.941, 30.917], [3.891, 1.935, 32.28], [3.863, 3.881, 28.204], [5.823, 3.864, 29.538], [5.826, 5.826, 30.924], [3.867, 5.832, 32.306]]}, "run_times": ["r²SCAN+rVV10 relaxation of a strained layer in VASP, 2 runs (32 atoms): 838 to 1,219 s each on 16 vCPUs (AMD EPYC, Intel Xeon).", "r²SCAN and HSE06 levels of a strained layer in VASP, 2 runs (32 atoms): 759 to 809 s each on 16 vCPUs (AMD EPYC).", "r²SCAN levels of a strained layer, without and with spin–orbit coupling, in VASP, 2 runs (32 atoms): 277 to 331 s each on 16 vCPUs (AMD EPYC).", "r²SCAN relaxation of the superlattice in VASP (96 atoms): 1,038 s on 60 vCPUs (AMD EPYC)."]}